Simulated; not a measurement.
{"formula": "Sc2Se", "space_group": "Cmcm", "property": "magnetic ground state among collinear orders", "method": {"name": "r²SCAN", "program": "dft", "known_error": "On metals with no moment on V to Ni or in an f shell in our tests, it told rightly whether a magnet has a net moment or is an antiferromagnet in 4 of 7, gave moments to 7 of 18 that have no magnetic order, and made weak magnets' moments several times too large. Its competing phases and elements may have used any of our builds. Put on one zero, their energies agreed within 0.13 meV per atom in nine of ten, but about one magnetic run in fifty ended in another state."}, "caution": "Some of these results are doubtful; see the notes after them.", "structure": {"cell": {"a": 3.615, "b": 13.735, "c": 5.441}, "sites": [["Sc", "4c", 0, 0.0537, 0.25], ["Sc", "4c", 0, 0.3474, 0.25], ["Se", "4c", 0, 0.697, 0.25]], "relaxed_in": "r²SCAN", "starting_structure": "a calculated one from the Alexandria database"}, "values": {"magnetic_order": "none", "kind_of_order_is_decided_in_this_method": true, "net_moment_μB_per_formula_unit": 0.0}, "ground_state": {"method": "r²SCAN", "program": "dft", "energy_above_hull_meV_per_atom": 59}, "notes_on_the_results": {"notes": ["Another structure of this formula, one built by analogy with a form of Sc₂Te, in space group Pnma, lies 34 meV per atom below the crystal.", "No lower state came from starting with parallel or opposed spins."]}}